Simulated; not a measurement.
{"formula": "AgInTeSe", "space_group": "Cc", "property": "point defect", "of": {"defect": "Te vacancy"}, "method": {"name": "DD-RSH-CAM supercell at one k-point, with the atoms held where r²SCAN+rVV10 left them after a search in PBEsol, and corrected for its size", "program": "VASP 6.6.1, with our DFT code for the band gap and the permittivities, and pydefect 0.10.1 for the correction", "known_error": "Seven anion vacancies' levels were 0.2 eV from measured ones on average."}, "notes": ["Those differ slightly, which adds to the error of any difference between the runs, and can by itself fail a check.", "VASP then ran DD-RSH-CAM on six of the defect's structures and on the perfect cell, with the atoms held. Those are the states that were stable in r²SCAN or might become so, and the hybrid hasn't tested any other charge. The valence-band top is the perfect cell's highest level, moved by r²SCAN's step from its k-point to the true top, and the gap of 1.2 eV is DD-RSH-CAM's by our DFT code. These values leave out spin–orbit coupling, which narrows the ground state's gap by 0.10 eV. DD-RSH-CAM's share of exact exchange falls from 100% at short range to 11% at long range, which is the inverse of the crystal's electronic permittivity, and is half way between at 0.4 Å.", "The remaining notes are on the crystal's structure and ground state.", "r²SCAN+rVV10 puts Cu's and Ag's filled d levels too high, so such a compound's gap is typically 0.6 to 1.1 eV too narrow, and can close.", "With spin–orbit coupling a gap in r²SCAN+rVV10 is usually too narrow, so it needn't be nearer the real one than the gap without."], "caution": "Some of these results are doubtful; see the notes after them.", "values": {"host_band_gap_eV": 1.22, "stable_charges": [2, 0], "transition_levels": [{"charges": "+2/0", "above_valence_band_eV": 0.35, "below_conduction_band_eV": 0.87}]}, "structure": {"cell": {"a": 8.888, "b": 8.899, "c": 7.527, "beta": 125.23}, "sites": [["Ag", "4a", 0, 0.1396, 0], ["In", "4a", 0.0198, 0.383, 0.4984], ["Te", "4a", 0.135, 0.1214, 0.7482], ["Se", "4a", 0.1362, 0.3796, 0.2495]], "relaxed_in": "r²SCAN+rVV10", "starting_structure": "a calculated one from the Open Quantum Materials Database"}, "ground_state": {"method": "r²SCAN+rVV10", "program": "our DFT code", "energy_above_hull_meV_per_atom": 7, "magnetic_order": "none"}, "notes_on_the_results": {"notes": ["Charges from +2 to −2 were calculated, in a supercell of 48 atoms whose images lie 11.7 Å apart. There, at one mean-value k-point, away from Γ, VASP relaxed 13 defect structures with PBEsol, and then, with r²SCAN+rVV10, the best at each charge that the defect held. A relaxation stops, often at its first step in the second functional, once it is predicted to gain under 4 meV more in the first or 8 meV in the second, and that gain is counted. One that runs out of steps may have up to 50 meV left. The size correction (after Kumagai and Oba) uses a static permittivity of 10.3 to 11.2 by axis, from our DFT code's perturbation theory with r²SCAN. That functional gives this crystal a direct gap of only 0.48 eV, so the permittivity is a rough one, from a coarse k-mesh that avoids the points of high symmetry.", "As the Fermi level rises through the gap, the defect's charge goes from +2 to 0. (+2/0) lies 0.35 eV above the valence-band top and 0.87 eV below the conduction-band bottom. It takes more than one electron at once (negative U), and there the charge +1 lies 0.82 eV higher. No negative state was found to be stable in the gap (though the crossing (0/−1) lies only 0.42 eV inside the conduction band).", "Counting from the valence-band top, the study from r²SCAN+rVV10's energies, in HSE06's gap of 0.9 eV, has (+2/0) at 0.09 eV. That puts (+2/0) 0.83 eV below HSE06's conduction-band bottom.", "At a charge of +2, its 2 nearest Ag (at first 2.78 Å away) move about 0.55 Å outwards, and its 2 nearest In (at first 2.79 Å away) move about 0.85 Å outwards. At a charge of 0, its 2 nearest Ag (at first 2.78 Å away) move about 0.55 Å outwards, and its 2 nearest In (at first 2.79 Å away) move about 0.55 Å inwards."]}, "run_times": {"this_property": ["Our DFT code, r²SCAN DFPT permittivity and Born charges with their ground state (8 atoms, 180 k-points, further k-points of its own for the field's response): 4.6 min on 16 vCPUs (AMD EPYC).", "Our DFT code, RPA@r²SCAN dielectric matrix at one q-point with its ground state (8 atoms, 2 k-points, 1,014 empty bands, 150 eV screening cutoff): 20 s on 16 vCPUs (Intel Xeon).", "Our DFT code, DD-RSH-CAM single point (8 atoms, 75 k-points): 2.1 min on 16 vCPUs (AMD EPYC).", "Our DFT code, DD-RSH-CAM's screened stand-in single point with band energies (8 atoms, 75 k-points, bands at 1 k-point): 3.1 min on 16 vCPUs (AMD EPYC).", "Our DFT code, r²SCAN single point, 2 runs (8 atoms): 12 s (36 k-points) and 30 s (180 k-points) on 4 vCPUs (AMD EPYC).", "Our DFT code, r²SCAN single point with band energies (8 atoms, 100 k-points, bands at 146 k-points): 18 s on 16 vCPUs (AMD EPYC).", "Our DFT code, r²SCAN single point with band energies (8 atoms, 100 k-points, bands at 5 k-points): 19 s on 4 vCPUs (AMD EPYC).", "Our DFT code, HSE06 single point with band energies (8 atoms, 75 k-points, bands at 1 k-point): 2.7 min on 16 vCPUs (AMD EPYC).", "Our DFT code, HSE06 single point (8 atoms, 75 k-points): 2.3 min on 16 vCPUs (AMD EPYC).", "Our DFT code, r²SCAN single point with band energies (8 atoms, 75 k-points, bands at 4 k-points): 14 s on 4 vCPUs (AMD EPYC).", "Our DFT code, r²SCAN DFPT permittivity and Born charges with their ground state (8 atoms, 32 k-points): 2.3 min on 16 vCPUs (AMD EPYC).", "Our DFT code, r²SCAN DFPT Γ-point phonons with their ground state (8 atoms, 32 k-points): 12 min on 16 vCPUs (AMD EPYC).", "pydefect, finite-size charge corrections, 22 runs: 2 to 3 s each on 4 vCPUs (AMD EPYC), summing to 45 s.", "Its runs, timed or not, include those on the perfect crystal, and the semilocal search for the defect's structures."]}}